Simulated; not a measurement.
{"formula": "GaSiS3", "space_group": "P-31m", "property": "Seebeck coefficient against doping and temperature", "of": {"carriers": "holes"}, "method": {"name": "Boltzmann equation at a constant relaxation time, on r²SCAN's bands with spin–orbit coupling and without rVV10", "program": "The DFT code and BoltzTraP2 26.3.1", "known_error": "In our only tests with gaps over 1 eV in r²SCAN, on three oxides and TiCoSb, whose gaps reach 2.2 eV, it fell short of all 14 measured coefficients, typically by a third."}, "notes": ["BoltzTraP2 interpolated the bands from 230 k-points that symmetry leaves distinct, and misses further points near the edges by about 1 meV.", "Each mass is that of one parabolic band with as many holes and the same conductivity or Seebeck coefficient.", "The values without an axis are for grains of all orientations side by side.", "While one sign of carrier conducts, the coefficient depends on how the relaxation time changes with energy, and not on its length. The second set of values has scattering in proportion to the density of states, which in doped crystals missed measurements by more, nearly always falling short, and sometimes had the wrong sign.", "The highest power factor is sought among the dopings of 10¹⁷ to 10²¹ per cm³ that give the coefficient the carriers' own sign, and leave the Fermi level within 0.5 eV of the gap.", "Doping only moves the Fermi level in the static crystal's bands, which is crude at 10²¹ per cm³. Phonon drag and polarons are left out, and whether the crystal can be so doped or so heated isn't calculated.", "The remaining notes are on the crystal's structure and ground state.", "The gap in r²SCAN+rVV10 is typically 20 to 30% too narrow, by our tests."], "caution": "Some of these results are doubtful; see the notes after them.", "structure": {"cell": {"a": 5.981, "c": 6.436}, "sites": [["Ga", "2c", "1/3", "2/3", 0], ["Si", "2e", 0, 0, 0.173], ["S", "6k", 0.3483, 0, 0.2448]], "relaxed_in": "r²SCAN+rVV10", "starting_structure": "a guess, made by putting other elements into a structure that a learned potential had relaxed, and scaling its cell"}, "values": {"net_doping_per_cm3": [1e+18, 1e+19, 1e+20, 1e+21], "seebeck_coefficient_microvolt_per_K": {"300 K": [681, 482, 284, 89], "600 K": [733, 535, 336, 137], "900 K": [761, 563, 364, 164]}, "seebeck_coefficient_with_scattering_by_density_of_states_microvolt_per_K": {"300 K": [679, 480, 283, 91], "600 K": [731, 533, 334, 132], "900 K": [754, 557, 358, 155]}, "seebeck_coefficient_by_axis_microvolt_per_K": {"a": {"300 K": [701, 503, 304, 104], "600 K": [754, 556, 357, 156], "900 K": [782, 585, 386, 185]}, "c": {"300 K": [668, 470, 271, 77], "600 K": [717, 518, 319, 119], "900 K": [740, 542, 343, 140]}}, "conductivity_over_relaxation_time_1e18_per_ohm_m_s": {"300 K": [0.019, 0.19, 1.9, 19], "600 K": [0.019, 0.19, 1.9, 18], "900 K": [0.018, 0.18, 1.8, 17]}, "conductivity_over_relaxation_time_by_axis_1e18_per_ohm_m_s": {"a": {"300 K": [0.011, 0.11, 1.1, 13], "600 K": [0.012, 0.12, 1.3, 13], "900 K": [0.013, 0.13, 1.3, 13]}, "c": {"300 K": [0.036, 0.36, 3.6, 31], "600 K": [0.031, 0.31, 3.1, 28], "900 K": [0.027, 0.27, 2.7, 24]}}, "undoped_seebeck_coefficient_microvolt_per_K": {"900 K": -344}, "undoped_seebeck_coefficient_with_scattering_by_density_of_states_microvolt_per_K": {"900 K": -687}, "undoped_seebeck_coefficient_by_axis_microvolt_per_K": {"a": {"900 K": -535}, "c": {"900 K": 37}}, "undoped_conductivity_over_relaxation_time_1e18_per_ohm_m_s": {"900 K": 0.00066}, "undoped_conductivity_over_relaxation_time_by_axis_1e18_per_ohm_m_s": {"a": {"900 K": 0.00066}, "c": {"900 K": 0.00066}}, "undoped_carriers_of_each_sign_per_cm3": {"900 K": 1.2e+16}, "fermi_level_below_the_valence_band_top_eV": {"300 K": [-0.15, -0.09, -0.03, 0.07], "600 K": [-0.34, -0.22, -0.1, 0.06], "900 K": [-0.54, -0.36, -0.18, 0.03]}, "conductivity_mass_in_electron_masses": {"300 K": [1.5, 1.5, 1.5, 1.5], "600 K": [1.5, 1.5, 1.5, 1.6], "900 K": [1.6, 1.6, 1.6, 1.7]}, "seebeck_mass_in_electron_masses": {"300 K": [4.3, 4.3, 4.2, 3.1], "600 K": [3.2, 3.2, 3.2, 2.7], "900 K": [2.7, 2.6, 2.6, 2.3]}, "highest_power_factor_over_relaxation_time_1e10_W_per_m_K2_s": {"300 K": 21, "600 K": 36, "900 K": 46}, "doping_at_that_power_factor_per_cm3": {"300 K": 4e+20, "600 K": 6e+20, "900 K": 8e+20}, "seebeck_coefficient_at_that_power_factor_microvolt_per_K": {"300 K": 172, "600 K": 177, "900 K": 184}, "gap_of_these_bands_eV": 1.67}, "ground_state": {"method": "r²SCAN+rVV10", "program": "dft", "energy_above_hull_meV_per_atom": 107, "magnetic_order": "none"}, "notes_on_the_results": {"notes": ["The bands have a gap of 1.67 eV, against a gap of 1.67 eV without spin–orbit coupling.", "Within 0.3 eV of their top, the valence bands have maxima at a point near k = (0.26, 0.26, 0.15) (2 valleys). Here k is in the reciprocal axes of the conventional cell. Valleys with a barrier of under 15 meV between them count as one.", "The undoped values hang on the gap, and the coefficient above all on the assumption that electrons and holes have the same relaxation time. At 900 K they hold only for a perfect crystal, since a real one's defects can outnumber so few carriers. At 900 K the coefficient can be tens of μV/K off, since the sums count no state over 18 kT from the Fermi level. At 300 and 600 K the gap is too wide for the sums to give them."]}, "run_times": {"this_property": ["r²SCAN single point, 2 runs (10 atoms): 7 s (4×4×4 k-mesh) and 12 s (294 k-points) on 4 vCPUs (AMD EPYC).", "r²SCAN single point with band energies, 5 runs (10 atoms, 4×4×4 k-mesh): from 8 s (bands at 63 k-points) to 11 s (bands at 21 k-points) on 4 vCPUs (AMD EPYC), summing to 48 s.", "r²SCAN+SOC single point with band energies, 3 runs (10 atoms, 4×4×4 k-mesh): from 9 s (bands at 40 k-points) to 22 s (bands at 59 k-points) on 16 vCPUs, summing to 43 s.", "BoltzTraP2, band interpolation and Boltzmann transport (10 atoms, 8 bands, 230 irreducible k-points): 4 s on 4 vCPUs (AMD EPYC).", "BoltzTraP2, band interpolation and search for valleys (10 atoms, 8 bands, 230 irreducible k-points): 2 s on 4 vCPUs (AMD EPYC).", "Together these used 16 vCPU-minutes."]}}